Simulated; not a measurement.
{"formula": "ScRu2B3", "space_group": "Cmcm", "property": "orbital make-up of the electronic states", "method": {"name": "r²SCAN, with Löwdin's projections of the states", "program": "our DFT code", "known_error": "In our tests on 61 crystals, our DFT code and VASP agreed within 0.05 eV on a centre and 1 point on a share nine times in ten, but another choice of orbitals often changes a share by 10 to 60% of itself, and typically moves a centre by 0.1 eV, or by 0.3 for an early metal's d and 0.7 for a metal's p."}, "notes": ["Our DFT code projects the states on free atoms' orbitals, made orthogonal by Löwdin's method, and our own script averages over energy, so counts and shares are approximate.", "A shell's centre is the mean energy of the middle 80% of its filled states, over all its element's atoms, and its marks are the means around their 10% and 90% points. Its count includes its share of the bonds, so a formally empty shell has one too.", "Energies are from the Fermi level, and states are counted down to −12 eV, or −17 for Sc 3d and B 2p. A shell may have gaps between its marks, so its centre is a mean and needn't be a level. Weight in a distant band can pull a mark far out, and the centre too.", "Densities of states are of both spins, and are converged to about 5%, except beside narrow peaks and in dips. Those at the Fermi level are averaged over about 0.1 eV, so beside a steep edge they take in its tail.", "The rest of the states lies in shells that aren't named, such as most elements' outer s, or in no orbital, as between the atoms. Most metals' empty p shells aren't projected on, so their neighbours' counts and shares take in part of that weight.", "The d shell of Sc is wide enough to take in part of the neighbours' states, so its weight in the filled states and at the Fermi level can be too high."], "caution": "The crystal's structure or ground state is in some doubt; see the notes after the results.", "values": {"filled_shells": {"Sc 3d": {"electrons_per_atom": 1.8, "centre_eV": -3.15, "lower_mark_eV": -7.6, "upper_mark_eV": -1.1}, "Ru 4d": {"electrons_per_atom": 7.2, "centre_eV": -3.56, "lower_mark_eV": -7.0, "upper_mark_eV": -1.2}, "B 2p": {"electrons_per_atom": 2.5, "centre_eV": -5.29, "lower_mark_eV": -9.7, "upper_mark_eV": -2.1}}, "states_at_the_fermi_level_per_eV_per_atom": 0.25, "mean_states_per_eV_per_atom_in_ranges_from_the_fermi_level": {"−1.5 to 0 eV": 0.35, "−0.3 to 0 eV": 0.13, "0 to 0.3 eV": 0.4, "0 to 1.5 eV": 0.43}, "shares_at_the_fermi_level_percent": {"Ru 4d": 63, "B 2p": 19, "Sc 3d": 12, "the rest": 6}, "states_at_the_fermi_level_per_eV_per_atom_of_its_element": {"Sc 3d": 0.18, "Ru 4d": 0.47, "B 2p": 0.094}}, "structure": {"cell": {"a": 3.011, "b": 15.366, "c": 5.462}, "sites": [["Sc", "4c", 0, 0.3738, 0.25], ["Ru", "4a", 0, 0, 0], ["Ru", "4c", 0, 0.162, 0.25], ["B", "4c", 0, 0.5501, 0.25], ["B", "8f", 0, 0.2441, 0.593]], "relaxed_in": "r²SCAN", "starting_structure": "a calculated one from the Open Quantum Materials Database"}, "ground_state": {"method": "r²SCAN", "program": "our DFT code", "energy_above_hull_meV_per_atom": 13, "magnetic_order": "ferromagnetic", "kind_of_order_is_decided_in_this_method": false}, "notes_on_the_results": {"notes": ["Within 1.5 eV of the Fermi level the density of states, per eV and atom and averaged over about 0.1 eV, is highest (0.57) at the lower end of that range. Within 1.5 eV of the Fermi level it is lowest (0.092) at −0.20 eV.", "The remaining notes are on the crystal's structure and ground state.", "The magnetic order is undecided, since the lowest states are too close to rank with confidence. DFT often gives a metal weak moments that the real one lacks, so this one's may not be real."]}, "run_times": {"this_property": ["Our DFT code, r²SCAN single point with density of states (12 atoms, 1,008 k-points, 5,808-point k-mesh for the density of states, spin-polarised): 2.0 min on 16 vCPUs (AMD EPYC)."]}}